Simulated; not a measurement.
{"formula": "RbCr3O5", "space_group": "C2/m", "property": "magnetic ground state among collinear orders", "method": {"name": "r²SCAN+U (U = 1 eV on Cr)", "program": "dft", "known_error": "On oxides and halides with a U in our tests, it told rightly whether a magnet has a net moment or is an antiferromagnet in 158 of 184, missed measured ordered moments by 0.3 μB on average, and gave an order to 10 of 11 that really have none. Its competing phases and elements may have used any of our builds. Put on one zero, their energies agreed within 0.13 meV per atom in nine of ten, but about one magnetic run in fifty ended in another state."}, "notes": ["The moments are spins alone, and a site's is that within a sphere whose radius is about 0.4 of its atom's shortest bond.", "A label such as Cr1 counts that element's sites, in the structure's order.", "In our tests on oxides, the gap in r²SCAN with a U missed measured ones by 0.5 eV on average, and was about as often too wide as too narrow."], "caution": "Some of these results are doubtful; see the notes after them.", "structure": {"cell": {"a": 16.671, "b": 2.997, "c": 10.117, "beta": 123.45}, "sites": [["Rb", "4i", 0.2457, 0, 0.3273], ["Cr", "2a", 0, 0, 0], ["Cr", "2c", 0, 0, 0.5], ["Cr", "4i", 0.3376, 0, 0.1092], ["Cr", "4i", 0.4778, 0, 0.7259], ["O", "4i", 0.0708, 0, 0.8856], ["O", "4i", 0.0888, 0, 0.4185], ["O", "4i", 0.2352, 0, 0.8847], ["O", "4i", 0.4237, 0, 0.8523], ["O", "4i", 0.433, 0, 0.3479]], "relaxed_in": "r²SCAN+U (U = 1 eV on Cr)", "starting_structure": "a guess, made by putting other elements into another crystal's structure, and relaxing or resizing it with learned potentials"}, "values": {"magnetic_order": "ferrimagnetic", "kind_of_order_is_decided_in_this_method": true, "net_moment_μB_per_formula_unit": 3.0, "magnetisation_T": 0.33, "site_moments_μB": {"Cr1": 2.45, "Cr2": 2.44, "Cr3": 2.41, "Cr4": -2.33}, "list_of_orders": [{"order": "the ground state's order (spins opposed in all of the Cr3–Cr4 pairs at 2.64 Å, none of the Cr3–Cr3 pairs at 2.92 Å, all of the Cr1–Cr4 pairs at 3.01 Å, none of the Cr2–Cr3 pairs at 3.67 Å, all of the Cr3–Cr4 pairs at 3.99 Å and none of the Cr1–Cr2 pairs at 5.09 Å)", "energy_meV_per_magnetic_atom": -40}, {"order": "spins opposed in all of the Cr3–Cr4 pairs at 2.64 Å, none of the Cr3–Cr3 pairs at 2.92 Å, none of the Cr1–Cr4 pairs at 3.01 Å, none of the Cr2–Cr3 pairs at 3.67 Å, all of the Cr3–Cr4 pairs at 3.99 Å and all of the Cr1–Cr2 pairs at 5.09 Å", "energy_meV_per_magnetic_atom": -38}, {"order": "spins opposed in all of the Cr3–Cr4 pairs at 2.64 Å, all of the Cr3–Cr3 pairs at 2.92 Å, all of the Cr1–Cr4 pairs at 3.01 Å, none of the Cr2–Cr3 pairs at 3.67 Å, all of the Cr3–Cr4 pairs at 3.99 Å and none of the Cr1–Cr2 pairs at 5.09 Å", "energy_meV_per_magnetic_atom": -37}, {"order": "parallel spins", "energy_meV_per_magnetic_atom": 0}]}, "ground_state": {"method": "r²SCAN+U", "program": "dft", "energy_above_hull_meV_per_atom": 0}, "notes_on_the_results": {"notes": ["By their coarse meshes of k-points, the list's energies can be several meV off.", "The lowest calculated mixture of competing phases rests on the fitted energy of Cr, with which that metal's compounds are usually off by 0.1 eV for each of its atoms, and seldom by over 0.3. Alloys and other metal-rich compounds of Cr are left out in r²SCAN+U, and one of them might lower the mixture.", "Spins are opposed in all of the Cr3–Cr4 pairs at 2.57 Å and in all of the Cr2–Cr4 pairs at 2.92 Å.", "This is the lowest state found from 37 collinear starts. The list's distances and energies, per Cr, are from rougher runs with fewer k-points, on the structure relaxed from parallel spins. With the two compared states relaxed and with the full k-points, this state lies 50 meV per Cr below parallel spins. The list leaves out further states, from −35 up."]}}